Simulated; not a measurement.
{"material": "amorphous Sn₅₁Ga₄₉ oxide", "nominal_atomic_percent": {"Ga": 17.79, "O": 63.7, "Sn": 18.51}, "how_its_cells_were_made": "The learned potential PET-MAD-S 1.6 cooled 6 melts of about 101 atoms (starting temperature 3200 to 3600 K) at 70 to 230 K/ps, with its pressure corrected to DFT's, to 45% of their starting temperature, and then to 300 K in a few ps. VASP, in r²SCAN+rVV10 without spin, then relaxed each glass's atoms and volume at 0 K. Springs kept the hot anions from pairing. So fast a quench leaves more disorder than a real glass has, and the composition may really crystallise or unmix.", "cells": 6, "density": {"method": "The volume that VASP's r²SCAN+rVV10 gave after the learned potential's quench.", "known_error": "It was 4% from the measured density (root mean square) in 45 oxide glasses and dense films.", "g_per_cm3": 6.07}, "thermal_conductivity": {"method": "Calculated by the harmonic theory of Allen and Feldman, in r²SCAN+rVV10 without spin, by our plane-wave PAW DFT code. That relaxed each cell's atoms again at its volume, to 0.003 eV/Å, and found its force constants by perturbation theory, at 500 eV and Γ. They were interpolated to 4×4×4 wavevectors, with the long-ranged forces of the Born charges. A mode's diffusivity sums its couplings to the others by the heat flux, and we gave that sum's delta function a Gaussian's standard deviation of 1.1 meV, which is four spacings of the lower half of the modes. The modes have Bose–Einstein statistics, and the structure is frozen at every temperature. Anharmonicity, the long free paths of sound waves, any electrons' heat and a film's interfaces are left out.", "known_error": "It usually reads low, and it failed its check on films. For about 55 bulk oxide glasses at room temperature, it gave a median 0.8 of the measured value, and 0.65 to 1.1 for eight in ten. About a quarter of those were measured as diffusivities, which we multiplied by our own heat capacities. For 19 oxide and nitride films the median was 0.8 too, but that range was 0.5 to 1.6, and it predicted the changes between one laboratory's films no better than assuming none. In–Zn and In–Ga–Zn oxides read 0.45 to 0.75, and no oxide of Hf or Zr could be checked. Other temperatures are nearly unchecked, and the cold values can be much lower still, as Si₃N₄'s was at 100 K.", "numerical_tests": "In tests on three to fourteen oxide cells each, other k-points, a higher cutoff or HSE06 moved the value at 300 K by under 2%. Twice the atoms moved Al₂O₃'s by 2%, and SiO₂'s by −1 ± 8%. VASP's force constants, with our own sum, agreed within 3% in two cells.", "at_300_k_w_per_m_k": 0.855, "its_standard_error_over_the_cells": 0.007, "by_cell_at_300_k_w_per_m_k": {"1": 0.846, "2": 0.868, "3": 0.858, "4": 0.841, "5": 0.882, "6": 0.835}, "thermal_diffusivity_at_300_k_mm2_per_s": 0.337, "by_temperature_w_per_m_k": {"100 K": 0.454, "150 K": 0.613, "200 K": 0.723, "250 K": 0.8, "300 K": 0.855, "400 K": 0.924, "500 K": 0.962, "600 K": 0.984}}, "minimum_thermal_conductivity": {"method": "Cahill and Pohl's formula, for comparison, with the speeds of sound from Voigt's averages of VASP's r²SCAN+rVV10 elastic constants. For those a learned potential proposed how the ions follow a strain.", "known_error": "For about 75 oxides and nitrides, the value at 300 K was a median 1.0 times the measured one, and 0.7 to 1.6 for eight in ten. Such cells' Young's moduli average about a fifth under the measured ones, so the speeds are probably a tenth low.", "longitudinal_and_transverse_speeds_km_per_s": [5.33, 2.79], "at_300_k_w_per_m_k": 1.0, "at_high_temperature_w_per_m_k": 1.1}, "thermodynamics": {"method": "Our harmonic sums over the same r²SCAN+rVV10 modes of our DFT code, at constant volume.", "known_error": "They weren't checked against measurements. They leave out anharmonicity, expansion, the glass transition and the configurational entropy.", "heat_capacity_j_per_g_k": {"100 K": 0.17, "150 K": 0.258, "200 K": 0.326, "250 K": 0.379, "300 K": 0.417, "400 K": 0.468, "500 K": 0.496, "600 K": 0.514}, "vibrational_entropy_at_300_k_j_per_k_and_mole_of_atoms": 19.2, "zero_point_energy_mev_per_atom": 70.2}, "vibrations": {"method": "Our sums over the same harmonic r²SCAN+rVV10 modes and Allen–Feldman diffusivities of our DFT code, with the cells pooled. A participation ratio is 1 where all atoms share a mode's energy equally.", "known_error": "They weren't checked against measurements. In four cells of various glasses, VASP's wavenumbers agreed within about 5 cm⁻¹ (root mean square). So small a cell describes the lowest band poorly, and overstates a localised mode's participation ratio.", "columns": ["per cent of the modes", "their mean diffusivity in mm²/s", "per cent of the conductivity at 300 K", "their mean participation ratio at Γ", "per cent of the infrared intensity at Γ, by the Born charges of every cell"], "by_wavenumber_per_cm": {"0 to 50": [1.2, 1.081, 5.2, 0.19, 0.2], "50 to 100": [6.5, 0.568, 14.5, 0.28, 1.0], "100 to 150": [9.7, 0.458, 17.2, 0.33, 1.7], "150 to 200": [9.5, 0.399, 14.2, 0.38, 3.3], "200 to 250": [9.3, 0.353, 11.8, 0.41, 6.6], "250 to 300": [8.7, 0.303, 9.1, 0.42, 7.6], "300 to 350": [7.1, 0.241, 5.6, 0.38, 8.6], "350 to 400": [5.6, 0.198, 3.4, 0.28, 7.5], "400 to 450": [5.0, 0.199, 2.8, 0.25, 8.3], "450 to 500": [5.7, 0.238, 3.5, 0.26, 11.9], "500 to 550": [5.6, 0.245, 3.3, 0.24, 11.9], "550 to 600": [5.6, 0.244, 3.0, 0.26, 10.4], "600 to 650": [5.3, 0.239, 2.5, 0.24, 8.2], "650 to 700": [5.1, 0.225, 2.0, 0.21, 6.1], "700 to 750": [4.4, 0.182, 1.3, 0.17, 3.2], "750 to 800": [3.5, 0.092, 0.5, 0.09, 2.0], "800 to 850": [1.7, 0.04, 0.1, 0.05, 1.2], "850 to 900": [0.4, 0.02, 0.0, 0.02, 0.4]}}, "dielectric_response": {"method": "Perturbation theory in r²SCAN+rVV10 by our DFT code, on a shifted 2×2×2 mesh, with the ions' part from the harmonic modes at Γ. One soft mode can dominate that part in a cell, so these are medians over every cell.", "known_error": "These weren't themselves checked against measurements. In 356 oxide cells both constants were a median 2% above those of a method in VASP, whose static constant erred by about 25% against measured oxides. That one was 1.6 to 1.8 times too high for five of nine films with much La or Zr, and only 0.4 to 0.6 of the four highest measured constants, those of Nb₂O₅, SrTa₂O₆, LaLuO₃ and a bismuth borate.", "electronic_dielectric_constant": 4.05, "static_dielectric_constant": 14.3, "mean_born_charges_e": {"Ga": 3.07, "O": -2.04, "Sn": 4.09}}, "notes_on_the_results": {"remarks": ["1 of the 6 melts showed Bragg peaks at first, and ended amorphous only when cooled again, faster."]}, "run_times": ["r²SCAN+rVV10 relaxation, perturbation theory with a field and Allen–Feldman sums in our DFT code, 6 runs (99 to 102 atoms): 573 to 684 s each on 16 vCPUs (AMD EPYC, Intel Xeon)."]}